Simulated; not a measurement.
{"formula": "MnZr(BO3)2", "space_group": "R-3", "property": "band gap", "method": {"name": "HSE06, without phonons or spin–orbit coupling", "program": "dft", "known_error": "We have no test on such salts of divalent manganese, and in our tests on ten ionic halides without moments, to which it gave 4 to 6 eV, HSE06 was 1.1 to 2.6 eV narrower than the measured band gap."}, "notes": ["Whether the gap is direct is judged in the zone of the magnetic cell, which is twice as large as the crystal's primitive cell and folds its bands.", "Excitations within a partly filled d shell can absorb light far below this gap.", "The remaining notes are on the crystal's structure and ground state.", "r²SCAN+U can choose the wrong magnetic order, or give one to a crystal that really has none."], "values": {"band_gap_eV": 4.77, "gap_type": "direct", "least_direct_gap_eV": 4.77, "sizes_of_the_largest_moments_within_atomic_spheres_μB": {"Mn": 4.34}}, "structure": {"cell": {"a": 4.829, "c": 15.471}, "sites": [["Mn", "3a", 0, 0, 0], ["Zr", "3b", 0, 0, 0.5], ["B", "6c", 0, 0, 0.2487], ["O", "18f", 0.0137, 0.2917, 0.2478]], "relaxed_in": "r²SCAN+U (U = 1.7 eV on Mn)", "starting_structure": "a calculated one from the Open Quantum Materials Database"}, "ground_state": {"method": "r²SCAN+U", "program": "dft", "energy_above_hull_meV_per_atom": 9, "band_gap_eV": 3.69, "magnetic_order": "antiferromagnetic"}, "run_times": {"this_property": ["HSE06 single point with band energies (20 atoms, 24 k-points, bands at 6 k-points, spin-polarised): 51 s on 16 vCPUs (AMD EPYC)."]}}